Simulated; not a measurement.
{"formula": "Ca2Rh3PdSn4", "space_group": "P-4m2", "property": "Bader charges", "method": {"name": "r²SCAN, with Bader's analysis of the density", "program": "our DFT code", "known_error": "In our tests on over 100 crystals, our DFT code's and VASP's mean charges of an element differed by 0.01 e in the median, and by about 0.3 e at most, in perchlorates, where our DFT code's match a calculation with all the electrons."}, "notes": ["Sites are numbered by element in the order of the structure's list, and are given only where an element's atoms differ by 0.05 e or more.", "A Bader charge is not an oxidation state: in a salt it's usually smaller, and in an alloy it also counts how the atoms share the space.", "Our own script averages the atoms' charges, and gives any maximum of the density on a bond between two like atoms of a non-metal or metalloid to those atoms.", "Electrons between the atoms, as in an electride, count as an atom's unless the density has a maximum there.", "The values leave out spin–orbit coupling."], "values": {"mean_charges_e": {"Ca": 1.46, "Rh": -1.06, "Pd": -0.73, "Sn": 0.25}, "charges_of_unlike_sites_e": {"Rh1": -0.83, "Rh2": -1.18, "Sn1": 0.29, "Sn2": 0.29, "Sn3": 0.21}, "mean_basin_volumes_Å3": {"Ca": 14.8, "Rh": 24.5, "Pd": 22.4, "Sn": 22.6}}, "structure": {"cell": {"a": 4.509, "c": 10.624}, "sites": [["Ca", "2g", 0, 0.5, 0.2461], ["Rh", "1a", 0, 0, 0], ["Rh", "2g", 0, 0.5, 0.6301], ["Pd", "1b", 0.5, 0.5, 0], ["Sn", "1c", 0.5, 0.5, 0.5], ["Sn", "1d", 0, 0, 0.5], ["Sn", "2g", 0, 0.5, 0.8719]], "relaxed_in": "r²SCAN", "starting_structure": "a calculated one from the Alexandria database"}, "ground_state": {"method": "r²SCAN", "program": "our DFT code", "energy_above_hull_meV_per_atom": 29, "magnetic_order": "none"}, "run_times": {"this_property": ["Our DFT code, r²SCAN single point with Bader charges (10 atoms, 384 k-points): 39 s on 4 vCPUs (AMD EPYC)."]}}